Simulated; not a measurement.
{"formula": "La2CoSb4", "space_group": "P-4m2", "property": "plasma frequency and Fermi velocity", "method": {"name": "r²SCAN+rVV10", "program": "The DFT code and BoltzTraP2 26.3.1", "known_error": "In our tests on 28 metals, its plasma frequencies missed the measured ones by 13% in the median and were mostly too high, most of all in the magnets Fe and FeSn, at 1.7 and 2.6 times the measured."}, "notes": ["BoltzTraP2 interpolated the bands from 4573 irreducible k-points. The sums over the Fermi surface are at 300 K, without spin–orbit coupling, averaged over magnetic domains. The plasma frequency is Drude's, unscreened. All electrons are taken to have one mean free path λ, which isn't calculated. Correlations that make electrons heavier are left out.", "These are the figures of the magnetic order that is given, and can change much with that order.", "The remaining notes are on the crystal's structure and ground state.", "r²SCAN puts the magnetic metals Cr, Fe and Co too low in energy beside many of their compounds, so one that has been made can seem unstable, most of all where that element is among its competing phases.", "r²SCAN+rVV10 can give a metal moments that are too large, or that the real one lacks, and can choose the wrong order."], "values": {"plasma_frequency_eV": 3.63, "rms_fermi_velocity_1e5_m_per_s": 5.78, "resistivity_times_mean_free_path_1e-16_ohm_m2": 24.2, "lowest_plasma_frequency_eV": 0.92, "highest_plasma_frequency_eV": 4.4, "resistivity_times_mean_free_path_along_best_axis_1e-16_ohm_m2": 16.6, "resistivity_times_mean_free_path_along_worst_axis_1e-16_ohm_m2": 257}, "structure": {"cell": {"a": 4.422, "c": 9.895}, "sites": [["La", "2g", 0, 0.5, 0.2365], ["Co", "1a", 0, 0, 0], ["Sb", "1c", 0.5, 0.5, 0.5], ["Sb", "1d", 0, 0, 0.5], ["Sb", "2g", 0, 0.5, 0.8767]], "relaxed_in": "r²SCAN+rVV10", "starting_structure": "a calculated one from the Materials Project"}, "ground_state": {"method": "r²SCAN+rVV10", "program": "dft", "energy_above_hull_meV_per_atom": 70, "magnetic_order": "antiferromagnetic"}, "notes_on_the_results": {"notes": ["The plasma frequency is 4.40 eV in the ab plane and 0.92 along c, with a root mean square of 3.63. On their own k-mesh, these sums have 0.42 states per eV and atom at the Fermi level.", "The resistivity times λ is 16.6 × 10⁻¹⁶ Ω m² in the ab plane and 257 along c, with a harmonic mean of 24.2."]}, "run_times": {"this_property": ["r²SCAN+rVV10 single point with band energies, 20 runs (14 atoms, 280 k-points, spin-polarised): from 73 s (bands at 45 k-points) to 5.0 min (bands at 320 k-points) on 16 vCPUs (AMD EPYC), summing to 72 min.", "BoltzTraP2, band interpolation and Boltzmann transport, 5 runs (14 atoms): from 5 s (14 bands, 45 irreducible k-points) to 19 s (16 bands, 1,695 irreducible k-points) on 4 vCPUs, summing to 40 s.", "BoltzTraP2, band interpolation and Boltzmann transport (14 atoms, 16 bands, 4,573 irreducible k-points): 68 s on 32 vCPUs (Intel Xeon).", "Together these used 20 vCPU-hours."]}}